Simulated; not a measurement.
{"formula": "Sr2Ag2In", "space_group": "P4/mbm", "property": "Bader charges", "method": {"name": "r²SCAN, with Bader's analysis of the density", "program": "our DFT code", "known_error": "In our tests on over 100 crystals, our DFT code's and VASP's mean charges of an element differed by 0.01 e in the median, and by about 0.3 e at most, in perchlorates, where our DFT code's match a calculation with all the electrons."}, "notes": ["A Bader charge is not an oxidation state: in a salt it's usually smaller, and in an alloy it also counts how the atoms share the space.", "Our own script averages the atoms' charges, and gives any maximum of the density on a bond between two like atoms of a non-metal or metalloid to those atoms.", "Electrons between the atoms, as in an electride, count as an atom's unless the density has a maximum there."], "caution": "The crystal's structure or ground state is in some doubt; see the notes after the results.", "structure": {"cell": {"a": 8.163, "c": 4.327}, "sites": [["Sr", "4g", 0.1819, 0.6819, 0], ["Ag", "4h", 0.3798, 0.8798, 0.5], ["In", "2b", 0, 0, 0.5]], "relaxed_in": "r²SCAN", "starting_structure": "a calculated one from the Alexandria database"}, "values": {"mean_charges_e": {"Sr": 1.33, "Ag": -0.96, "In": -0.74}, "mean_basin_volumes_Å3": {"Sr": 20.8, "Ag": 31.7, "In": 39.3}}, "ground_state": {"method": "r²SCAN", "program": "our DFT code", "energy_above_hull_meV_per_atom": 53, "magnetic_order": "none"}, "notes_on_the_results": {"notes": ["The remaining notes are on the crystal's structure and ground state.", "Another structure of this formula, one built by analogy with a form of Li₂Sr₂In, in space group C2/c, lies 52 meV per atom below the crystal."]}, "run_times": {"this_property": ["Our DFT code, r²SCAN single point with Bader charges (10 atoms, 300 k-points): 19 s on 4 vCPUs (AMD EPYC)."]}}